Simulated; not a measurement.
{"formula": "Na5VO4F2", "space_group": "Amm2", "property": "band gap", "method": {"name": "HSE06, without phonons or spin–orbit coupling, but for the values that name the coupling", "program": "dft"}, "notes": ["Coordinates of k are in the reciprocal axes of the conventional cell."], "structure": {"cell": {"a": 6.581, "b": 9.072, "c": 5.454}, "sites": [["Na", "2a", 0, 0, 0], ["Na", "8f", 0.2538, 0.1882, 0.498], ["V", "2b", 0.5, 0, 0.0177], ["O", "4c", 0.2904, 0, 0.2047], ["O", "4e", 0.5, 0.1528, 0.8313], ["F", "4d", 0, 0.1963, 0.7677]], "relaxed_in": "r²SCAN", "starting_structure": "a calculated one from the Alexandria database"}, "values": {"band_gap_eV": 5.61, "gap_type": "direct", "valence_top_at": "zone-boundary point k = (0.5, 1, 0)", "conduction_bottom_at": "zone-boundary point k = (0.5, 1, 0)", "least_direct_gap_eV": 5.61, "band_gap_with_spin_orbit_eV": 5.61}, "ground_state": {"method": "r²SCAN", "program": "dft", "energy_above_hull_meV_per_atom": 25, "band_gap_eV": 4.34, "magnetic_order": "none"}, "notes_on_the_results": {"notes": ["The conduction bands are as low at the zone-boundary point k = (0, 1, 0), to within 0.01 eV.", "Spin–orbit coupling doesn't change the gap in r²SCAN on this structure, and so is taken not to change HSE06's."], "on_the_method": {"known_error": "In our tests on 35 oxides of early transition metals to which it gave over 4 eV, HSE06's gap was always wider than the measured one, mostly an edge of absorption, by 1.0 eV on average."}}, "run_times": {"this_property": ["HSE06 single point with band energies (12 atoms, 36 k-points, bands at 3 k-points): 6 s on 16 vCPUs (AMD EPYC).", "r²SCAN+SOC single point with band energies (12 atoms, 60 k-points, with a search for the band edges over many further k-points): 50 s on 16 vCPUs (Intel Xeon).", "Together these used 15 vCPU-minutes.", "Of these, the runs added for a study of the band edges with spin–orbit coupling (methods run: r²SCAN+SOC) used 13 vCPU-minutes.", "A calculation may also rest on runs that weren't added for it."]}}